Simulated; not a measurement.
{"molecule": "ZrCl2(OEt)", "what": "How dichloro(ethoxo)zirconium ionises, takes up an electron and breaks into ions, in the gas", "formula": "C2H5Cl2OZr", "ligands": {"OEt": "ethoxo"}, "about": "Each species is calculated as one molecule in vacuum, in its lowest form found. Molecules are chosen to fill series, and some have never been made.", "series": ["The ions of MCl2(OEt), in the gas", "The ions of ZrCl2X, in the gas", "The ions of ZrClₙ(OEt), in the gas", "The ions of ZrCl₃₋ₙ(OEt)ₙ, in the gas", "Ions by the loss of Cl from MCl2(OEt), in the gas", "Ions by the loss of Cl from ZrCl2X, in the gas", "Ions by the loss of Cl from ZrClₙ(OEt), in the gas", "Ions by the loss of OEt from MCl2(OEt), in the gas", "Ions by the loss of X from ZrCl2X, in the gas", "Ions by the loss of OEt from ZrClₙ(OEt), in the gas"], "method": {"program": "PySCF 2.15.1, with density fitting. Our own code converges most of its orbitals, by direct minimisation, moves the atoms, and does some of its sums in a faster order.", "structures": "Relaxed in ωB97X-D3(BJ) and def2-TZVP (def2-SVP on C and H past 12 atoms), with core potentials beyond Kr, and with diffuse s and p functions for an anion. Differences of its forces gave the harmonic vibrations. Hirshfeld's charges and spins rest on spherical, spin-restricted Hartree–Fock atoms in their ground configurations, with fractional fillings.", "search": "A neutral's shapes, conformers and spins were searched with the learned potential OrbMol-v2, and then with DFT. Each ion was relaxed in its likely spins, first in def2-SVP, from the neutral's structure, from forms that the potential proposed and, with up to 8 atoms, from stretched and bent ones. It's the lowest form that any start reached, even if its bonds changed. Other isomers weren't searched for, and may lie lower.", "energies": "Differences of single points on those structures, with all electrons and scalar relativity (X2C), in x2c-TZVPPall with diffuse s, p and d functions (on H, x2c-TZVPall with a diffuse s). Each electronic state is the lowest found in ωB97X-D3(BJ), and the other methods start from it. Open shells are unrestricted, and so is a singlet where that was found to lower it. The main method is ωB97M-V, whose VV10 term is added after convergence, and B2GP-PLYP is a double hybrid. Each species has the spin that is lowest in ωB97M-V, unless all three other functionals put another lower. PBE0, and r²SCAN more so, tend to spread a hole or an extra electron too widely, which makes such ions too stable. An anion counts only if it holds its electron, in ωB97M-V and at its own structure, since the energy of one that doesn't depends on the basis.", "CCSD(T)": "On BHandHLYP's determinant of the same state, in x2c-QZVPPall with diffuse s to f functions (on H, x2c-TZVPPall with diffuse s and p). The empty orbitals are cut to the natural ones with fillings over about 10⁻⁴, and MP2 adds the rest. The valence is correlated, with the outer core of groups 1 to 12 and the filled d shell of groups 13 and 14. It isn't extrapolated to a complete basis.", "shared_terms": "Every method's value includes the same spin–orbit shift, from two-component X2C with Boettger's screening, in a split-valence basis, with 30% exact and 70% non-collinear Slater exchange, whose spin part is scaled where a transition metal's spin would otherwise change. In tests that scaling itself lowered a state by up to 0.14 eV (2% of an ionisation energy), and which states had it isn't recorded. The shift can also miss much of a degenerate level's lowering, which matters most in small radicals of heavy metals. Adiabatic values and thresholds are for 0 K, with the same unscaled zero-point energies. Vertical ones have none. An affinity is positive where the anion lies below the neutral.", "neutrals_whose_search_was_refined_in_PBE0-D3(BJ)_in_dft": ["ZrCl2(OEt)", "ZrCl2", "OEt"]}, "checks_against_measurements": ["On 24 measured vertical ionisation energies of transition metals' compounds (d⁰ and d¹⁰ halides and oxides, metallocenes and two carbonyls), ωB97M-V is off by a mean of 0.22 eV (2.3%), which passes the limit of 5% that was set beforehand, as do its trends. It had no case like this one, so this counts as unchecked.", "On 23 measured adiabatic ionisation energies of transition metals' compounds (small oxides, carbonyls, Cp compounds and three monofluorides), ωB97M-V is off by a mean of 0.22 eV (2.9%), which passes the limit of 5% that was set beforehand, as do its trends. It had no case like this one, so this counts as unchecked.", "On 36 measured adiabatic electron affinities of transition metals' compounds (mostly oxides and carbonyls, with only two halides), ωB97M-V is off by a mean of 0.20 eV (9.8%), which passes the limit of 12% that was set beforehand, as do its trends. It had no case like this one, so this counts as unchecked.", "On 14 measured vertical detachment energies (two thirds of them of metal halides' closed-shell anions), ωB97M-V is off by a mean of 0.13 eV (2.7%), but that is too few to judge. It gave no value for 1 more. Its mean signed error is -2.0%, and its largest is 0.22 eV. Its differences between related molecules are 17% off, and 5 of the 5 that are clearly not zero have the right sign. The other methods' mean errors are PBE0-D3(BJ) 11.1% on 14, r²SCAN-D4 15.0% on 14, B2GP-PLYP-D3(BJ) 5.4% on 14, CCSD(T) 1.2% on 14.", "On 16 measured thresholds of dissociative ionisation (of halomethanes, three hydrides and three carbonyls), ωB97M-V is off by a mean of 0.25 eV (2.1%), which passes the limit of 3% that was set beforehand, as do its trends. It had no case like this one, so this counts as unchecked.", "Vertical affinities and the other thresholds have no check of their own."], "check_of_the_search": "120 of these molecules, of up to 25 atoms, were drawn at random and calculated again from other starts, with twice the search. Of 63 main-group ones, 59 kept their ionisation energies and adiabatic affinity within 0.05 eV (about 0.5% of an ionisation energy), and in 1 a value changed by over 0.2 eV or only one search found the ion. Of 57 with a transition metal, 54 kept their ionisation energies and adiabatic affinity within 0.05 eV (about 0.5% of an ionisation energy), and in none a value changed by over 0.2 eV or only one search found the ion.", "check_in_a_second_code": "Psi4 1.11 repeated ωB97M-V's single points for 56 small molecules drawn at random, from its own first guess and with no search for the electronic state. Of 99 adiabatic ionisation energies and affinities, 88 agree within 0.02 eV (about 0.2% of an ionisation energy, or 1% of an affinity), and 9 differ by over 0.1 eV. In 8 of those Psi4's total energies are the higher, as they would be if it stopped in a higher state. The median difference is 0.3 meV. ", "doubts": ["Some of these results are doubtful; see the notes after them."], "ionisation": {"vertical_ionisation_energy": {"eV": {"ωB97M-V": 7.31, "PBE0-D3(BJ)": 7.29, "r²SCAN-D4": 7.24, "B2GP-PLYP-D3(BJ)": 7.24, "CCSD(T)": 7.3}, "agreement": "They agree on its sign, and span 0.07 eV (1% of ωB97M-V's).", "of_which_eV": {"spin–orbit": 0.0}}, "adiabatic_ionisation_energy": {"eV": {"ωB97M-V": 7.08, "PBE0-D3(BJ)": 7.02, "r²SCAN-D4": 6.99, "B2GP-PLYP-D3(BJ)": 7.01, "CCSD(T)": 7.08}, "agreement": "They agree on its sign, and span 0.09 eV (1% of ωB97M-V's).", "of_which_eV": {"zero-point": 0.03, "spin–orbit": 0.0}}, "the_ion's_relaxation_from_the_neutral's_structure_in_ωB97M-V_eV": -0.26, "the_orbital_that_is_emptied_in_ωB97M-V": {"percent_on": {"Zr 4d": 68, "Zr 5s": 27, "beyond the free atoms' filled and partly filled shells": 4}, "rms_radius_Å": 1.6, "without_that_electron_it_is_a": "singlet"}}, "attachment": {"vertical_electron_affinity": {"eV": {"ωB97M-V": 0.84, "PBE0-D3(BJ)": 0.72, "r²SCAN-D4": 0.66, "B2GP-PLYP-D3(BJ)": 0.84, "CCSD(T)": 0.95}, "agreement": "They agree on its sign, and span 0.29 eV (35% of ωB97M-V's).", "of_which_eV": {"spin–orbit": 0.0}}, "adiabatic_electron_affinity": {"eV": {"ωB97M-V": 0.94, "PBE0-D3(BJ)": 0.79, "r²SCAN-D4": 0.73, "B2GP-PLYP-D3(BJ)": 0.9, "CCSD(T)": 1.02}, "agreement": "They agree on its sign, and span 0.29 eV (31% of ωB97M-V's).", "of_which_eV": {"zero-point": 0.03, "spin–orbit": 0.0}}, "anion's_vertical_detachment_energy": {"eV": {"ωB97M-V": 0.99, "PBE0-D3(BJ)": 0.85, "r²SCAN-D4": 0.78, "B2GP-PLYP-D3(BJ)": 0.96, "CCSD(T)": 1.07}, "agreement": "They agree on its sign, and span 0.29 eV (29% of ωB97M-V's).", "of_which_eV": {"spin–orbit": 0.0}}, "the_ion's_relaxation_from_the_neutral's_structure_in_ωB97M-V_eV": -0.08, "the_extra_electron's_orbital_in_the_relaxed_anion_in_ωB97M-V": {"percent_on": {"Zr 4d": 59, "Zr 5s": 38}, "rms_radius_Å": 2.0, "without_that_electron_it_is_a": "doublet"}}, "breaking": {"a_threshold_is": "The least energy that an electron has to bring, for two parts at rest in their lowest forms. An ion can appear later than that, since no barrier or rate of breaking is calculated, and attachment happens only at the molecule's resonances, which aren't calculated either. A negative threshold means that the step gives out energy. To break a bond into neutrals or an ion pair, an electron usually has to excite the molecule first, which can take several eV more than the energy given. Only the breaks that are listed were calculated, and another, such as one within a ligand or the loss of H2 or HX, may need less.", "breaks": [{"parts": [{"species": "ZrCl(OEt)", "name": "chloro(ethoxo)zirconium", "spins": {"ZrCl(OEt)": "triplet", "ZrCl(OEt)⁺": "doublet", "ZrCl(OEt)⁻": "doublet"}, "in_ωB97M-V_eV": {"adiabatic ionisation energy": 6.32, "adiabatic electron affinity": 1.12}}, {"species": "Cl", "name": "chlorine atom", "spins": {"Cl": "doublet", "Cl⁺": "triplet", "Cl⁻": "singlet"}, "in_ωB97M-V_eV": {"adiabatic ionisation energy": 12.99, "adiabatic electron affinity": 3.59}}], "thresholds": [{"bond dissociation energy at 0 K": "ZrCl2(OEt) → ZrCl(OEt) + Cl", "eV": {"ωB97M-V": 5.43, "PBE0-D3(BJ)": 5.33, "r²SCAN-D4": 5.4, "B2GP-PLYP-D3(BJ)": 5.42, "CCSD(T)": 5.42}, "agreement": "They agree on its sign, and span 0.10 eV (2% of ωB97M-V's).", "of_which_eV": {"zero-point": -0.03, "spin–orbit": -0.05}}, {"dissociative ionisation": "e⁻ + ZrCl2(OEt) → ZrCl(OEt)⁺ + Cl + 2 e⁻", "eV": {"ωB97M-V": 11.74, "PBE0-D3(BJ)": 11.68, "r²SCAN-D4": 11.71, "B2GP-PLYP-D3(BJ)": 11.74, "CCSD(T)": 11.78}, "agreement": "They agree on its sign, and span 0.10 eV (1% of ωB97M-V's).", "of_which_eV": {"zero-point": -0.02, "spin–orbit": -0.04}, "dissociation_energy_of_ZrCl2(OEt)⁺_into_these_in_ωB97M-V_eV": 4.66}, {"dissociative ionisation": "e⁻ + ZrCl2(OEt) → ZrCl(OEt) + Cl⁺ + 2 e⁻", "eV": {"ωB97M-V": 18.41, "PBE0-D3(BJ)": 18.3, "r²SCAN-D4": 18.42, "B2GP-PLYP-D3(BJ)": 18.31, "CCSD(T)": 18.32}, "agreement": "They agree on its sign, and span 0.12 eV (1% of ωB97M-V's).", "of_which_eV": {"zero-point": -0.03, "spin–orbit": -0.02}, "dissociation_energy_of_ZrCl2(OEt)⁺_into_these_in_ωB97M-V_eV": 11.33}, {"dissociative attachment": "e⁻ + ZrCl2(OEt) → ZrCl(OEt)⁻ + Cl", "eV": {"ωB97M-V": 4.3, "PBE0-D3(BJ)": 4.46, "r²SCAN-D4": 4.53, "B2GP-PLYP-D3(BJ)": 4.38, "CCSD(T)": 4.24}, "agreement": "They agree on its sign, and span 0.29 eV (7% of ωB97M-V's).", "of_which_eV": {"zero-point": -0.06, "spin–orbit": -0.07}, "dissociation_energy_of_ZrCl2(OEt)⁻_into_these_in_ωB97M-V_eV": 5.25}, {"dissociative attachment": "e⁻ + ZrCl2(OEt) → ZrCl(OEt) + Cl⁻", "eV": {"ωB97M-V": 1.84, "PBE0-D3(BJ)": 1.81, "r²SCAN-D4": 1.82, "B2GP-PLYP-D3(BJ)": 1.91, "CCSD(T)": 1.9}, "agreement": "They agree on its sign, and span 0.10 eV (5% of ωB97M-V's).", "of_which_eV": {"zero-point": -0.03, "spin–orbit": -0.01}, "dissociation_energy_of_ZrCl2(OEt)⁻_into_these_in_ωB97M-V_eV": 2.78}, {"ion pair": "e⁻ + ZrCl2(OEt) → ZrCl(OEt)⁺ + Cl⁻ + e⁻", "eV": {"ωB97M-V": 8.16, "PBE0-D3(BJ)": 8.16, "r²SCAN-D4": 8.14, "B2GP-PLYP-D3(BJ)": 8.23, "CCSD(T)": 8.26}, "agreement": "They agree on its sign, and span 0.12 eV (1% of ωB97M-V's).", "of_which_eV": {"zero-point": -0.02, "spin–orbit": 0.0}}]}, {"parts": [{"species": "ZrCl2", "name": "zirconium dichloride", "spins": {"ZrCl2": "triplet", "ZrCl2⁺": "doublet", "ZrCl2⁻": "doublet"}, "in_ωB97M-V_eV": {"adiabatic ionisation energy": 7.2, "adiabatic electron affinity": 1.56}}, {"species": "OEt", "name": "ethoxyl radical", "spins": {"OEt": "doublet", "OEt⁺": "singlet", "OEt⁻": "singlet"}, "in_ωB97M-V_eV": {"adiabatic ionisation energy, to OEt⁺ (rearranged)": 6.28, "adiabatic electron affinity": 1.55}, "notes": ["OEt⁺ has 1 stretched or broken C–H bond (1.89 Å) and 1 new O–H contact at a bonding distance (0.98 Å).", "In the search's def2-SVP, the lowest form with the neutral's bonds is a triplet 3.9 eV higher, which may not be a minimum."]}], "thresholds": [{"bond dissociation energy at 0 K": "ZrCl2(OEt) → ZrCl2 + OEt", "eV": {"ωB97M-V": 5.23, "PBE0-D3(BJ)": 5.08, "r²SCAN-D4": 5.09, "B2GP-PLYP-D3(BJ)": 5.38, "CCSD(T)": 5.43}, "agreement": "They agree on its sign, and span 0.35 eV (7% of ωB97M-V's).", "of_which_eV": {"zero-point": -0.17, "spin–orbit": -0.01}}, {"dissociative ionisation": "e⁻ + ZrCl2(OEt) → ZrCl2⁺ + OEt + 2 e⁻", "eV": {"ωB97M-V": 12.43, "PBE0-D3(BJ)": 12.3, "r²SCAN-D4": 12.29, "B2GP-PLYP-D3(BJ)": 12.61, "CCSD(T)": 12.69}, "agreement": "They agree on its sign, and span 0.40 eV (3% of ωB97M-V's).", "of_which_eV": {"zero-point": -0.15, "spin–orbit": 0.0}, "dissociation_energy_of_ZrCl2(OEt)⁺_into_these_in_ωB97M-V_eV": 5.35}, {"dissociative ionisation": "e⁻ + ZrCl2(OEt) → ZrCl2 + OEt⁺ (rearranged) + 2 e⁻", "eV": {"ωB97M-V": 11.51, "PBE0-D3(BJ)": 11.48, "r²SCAN-D4": 11.53, "B2GP-PLYP-D3(BJ)": 11.66, "CCSD(T)": 11.74}, "agreement": "They agree on its sign, and span 0.26 eV (2% of ωB97M-V's).", "of_which_eV": {"zero-point": -0.05, "spin–orbit": -0.01}, "dissociation_energy_of_ZrCl2(OEt)⁺_into_these_in_ωB97M-V_eV": 4.43}, {"dissociative attachment": "e⁻ + ZrCl2(OEt) → ZrCl2⁻ + OEt", "eV": {"ωB97M-V": 3.67, "PBE0-D3(BJ)": 3.81, "r²SCAN-D4": 3.76, "B2GP-PLYP-D3(BJ)": 3.91, "CCSD(T)": 3.85}, "agreement": "They agree on its sign, and span 0.24 eV (7% of ωB97M-V's).", "of_which_eV": {"zero-point": -0.17, "spin–orbit": -0.03}, "dissociation_energy_of_ZrCl2(OEt)⁻_into_these_in_ωB97M-V_eV": 4.62}, {"dissociative attachment": "e⁻ + ZrCl2(OEt) → ZrCl2 + OEt⁻", "eV": {"ωB97M-V": 3.68, "PBE0-D3(BJ)": 3.62, "r²SCAN-D4": 3.59, "B2GP-PLYP-D3(BJ)": 3.77, "CCSD(T)": 3.77}, "agreement": "They agree on its sign, and span 0.18 eV (5% of ωB97M-V's).", "of_which_eV": {"zero-point": -0.16, "spin–orbit": -0.01}, "dissociation_energy_of_ZrCl2(OEt)⁻_into_these_in_ωB97M-V_eV": 4.62}, {"ion pair": "e⁻ + ZrCl2(OEt) → ZrCl2⁻ + OEt⁺ (rearranged) + e⁻", "eV": {"ωB97M-V": 9.95, "PBE0-D3(BJ)": 10.21, "r²SCAN-D4": 10.2, "B2GP-PLYP-D3(BJ)": 10.2, "CCSD(T)": 10.16}, "agreement": "They agree on its sign, and span 0.26 eV (3% of ωB97M-V's).", "of_which_eV": {"zero-point": -0.05, "spin–orbit": -0.03}}]}], "notes": ["In ωB97M-V the lowest dissociative ionisation here is e⁻ + ZrCl2(OEt) → ZrCl2 + OEt⁺ (rearranged) + 2 e⁻, at 11.51 eV. It's the lowest in the other methods too.", "Of the thresholds given, the lowest whose ion keeps its own bonds is e⁻ + ZrCl2(OEt) → ZrCl(OEt)⁺ + Cl + 2 e⁻, at 11.74 eV.", "In ωB97M-V the lowest dissociative attachment here is e⁻ + ZrCl2(OEt) → ZrCl(OEt) + Cl⁻, at 1.84 eV. It's the lowest in the other methods too."]}, "structures": [{"species": "ZrCl2(OEt)", "spin": "doublet", "⟨S²⟩_in_ωB97M-V": 0.75, "in_ωB97X-D3(BJ)": {"parts": [{"part": "Zr", "count": 1, "Hirshfeld_charge_e": 0.61, "Hirshfeld_spin": 0.96}, {"part": "Cl", "count": 2, "distances_Å": {"Zr–Cl": 2.359}, "Hirshfeld_charge_e": -0.23, "Hirshfeld_spin": 0.01}, {"part": "OEt", "count": 1, "distances_Å": {"Zr–O": 1.885}, "Hirshfeld_charge_e": -0.14, "Hirshfeld_spin": 0.01}], "angles_degrees": {"Cl–Zr–Cl": [124], "Cl–Zr–O": [118]}, "zero_point_energy_eV": 1.977, "atoms_Å": "Zr 0.000 0.000 0.000; Cl -2.200 -0.851 0.023; Cl 0.517 2.301 -0.087; C 1.796 -3.569 0.558; C 2.413 -2.238 0.170; O 1.423 -1.234 0.078; H 1.059 -3.882 -0.185; H 2.570 -4.338 0.625; H 1.298 -3.493 1.528; H 2.915 -2.309 -0.800; H 3.153 -1.920 0.911"}}, {"species": "ZrCl2(OEt)⁺", "spin": "singlet", "starts_relaxed": {"by the learned potential": 30, "by DFT": 3}, "in_ωB97X-D3(BJ)": {"parts": [{"part": "Zr", "count": 1, "Hirshfeld_charge_e": 1.1}, {"part": "Cl", "count": 2, "distances_Å": {"Zr–Cl": 2.279}, "Hirshfeld_charge_e": -0.07}, {"part": "OEt", "count": 1, "distances_Å": {"Zr–O": 1.82}, "Hirshfeld_charge_e": 0.05}], "angles_degrees": {"Cl–Zr–Cl": [112], "Cl–Zr–O": [109]}, "zero_point_energy_eV": 2.004, "atoms_Å": "Zr 0.000 0.000 0.000; Cl 0.050 -0.582 -2.203; Cl -2.081 0.648 0.664; C -0.252 -3.701 1.072; C 0.712 -2.701 1.665; O 0.545 -1.413 1.010; H -0.067 -3.840 0.005; H -0.114 -4.664 1.569; H -1.287 -3.387 1.225; H 1.754 -2.984 1.512; H 0.533 -2.526 2.727"}}, {"species": "ZrCl2(OEt)⁻", "spin": "singlet", "spins_relaxed": ["singlet", "triplet"], "electronic_energies_of_other_low_spins_over_this_one_eV": {"triplet": {"ωB97M-V": 0.28, "PBE0-D3(BJ)": 0.09, "r²SCAN-D4": 0.05, "B2GP-PLYP-D3(BJ)": 0.33}}, "starts_relaxed": {"by the learned potential": 52, "by DFT": 5}, "in_ωB97X-D3(BJ)": {"parts": [{"part": "Zr", "count": 1, "Hirshfeld_charge_e": 0.03}, {"part": "Cl", "count": 2, "distances_Å": {"Zr–Cl": 2.413}, "Hirshfeld_charge_e": -0.35}, {"part": "OEt", "count": 1, "distances_Å": {"Zr–O": 1.925}, "Hirshfeld_charge_e": -0.31}], "angles_degrees": {"Cl–Zr–Cl": [126], "Cl–Zr–O": [117]}, "zero_point_energy_eV": 1.95, "atoms_Å": "Zr 0.000 0.000 0.000; Cl -1.909 -1.471 -0.120; Cl -0.050 2.415 0.030; C 2.563 -3.028 0.625; C 2.884 -1.603 0.194; O 1.730 -0.839 0.077; H 1.904 -3.502 -0.107; H 3.479 -3.623 0.715; H 2.048 -3.020 1.589; H 3.412 -1.616 -0.770; H 3.557 -1.137 0.928"}}], "notes_on_the_results": {"doubts": ["The singlet of ZrCl(OEt) lies too close to its triplet to be sure of its spin.", "OEt keeps 1 imaginary mode, of up to 64i cm⁻¹, which pushing the atoms that way didn't remove."]}, "run_times": ["ωB97X-D3(BJ) relaxations of a neutral species, with its vibrations, and its single points in four functionals and with spin–orbit coupling, and its ions at that structure, its Hartree–Fock orbitals and its dipole in small fields, in PySCF, 2 runs (10 to 11 atoms): 1,092 to 1,828 s each on 8 vCPUs (AMD EPYC).", "CCSD(T) in a quadruple-zeta basis, in PySCF, 12 runs (10 to 11 atoms): 674 to 5,578 s each on 16 vCPUs (AMD EPYC).", "search over the ions' shapes, conformers and spins, with the learned potential OrbMol-v2, 4 runs (3 to 11 atoms): 17 to 68 s each on 4 vCPUs (AMD EPYC, Intel Xeon).", "ωB97X-D3(BJ) relaxations of a cation, with its vibrations, and its single points in four functionals and with spin–orbit coupling, in PySCF, 2 runs (10 to 11 atoms): 753 to 814 s each on 8 vCPUs (AMD EPYC, Intel Xeon).", "ωB97X-D3(BJ) relaxations of an anion, with its vibrations, and its single points in four functionals and with spin–orbit coupling, in PySCF, 2 runs (10 to 11 atoms): 1,069 to 1,809 s each on 8 vCPUs (AMD EPYC).", "search over shapes, conformers and spins, with the learned potential OrbMol-v2 (10 atoms): 39 s on 4 vCPUs (AMD EPYC).", "ωB97X-D3(BJ) relaxations of a neutral species, with its vibrations, and its single points in four functionals and with spin–orbit coupling, and its ions at that structure, its Hartree–Fock orbitals and its dipole in small fields, in PySCF, 3 runs (1 to 8 atoms): 20 to 455 s each on 4 vCPUs (AMD EPYC).", "CCSD(T) in a quadruple-zeta basis, in PySCF, 6 runs (1 to 8 atoms): 6 to 244 s each on 4 vCPUs (AMD EPYC).", "ωB97X-D3(BJ) relaxations of a cation, with its vibrations, and its single points in four functionals and with spin–orbit coupling, in PySCF, 3 runs (1 to 8 atoms): 14 to 271 s each on 4 vCPUs (AMD EPYC).", "ωB97X-D3(BJ) relaxations of an anion, with its vibrations, and its single points in four functionals and with spin–orbit coupling, in PySCF, 3 runs (1 to 8 atoms): 13 to 561 s each on 4 vCPUs (AMD EPYC).", "CCSD(T) in a quadruple-zeta basis, in PySCF, 3 runs (3 atoms): 173 to 997 s each on 8 vCPUs (AMD EPYC)."]}